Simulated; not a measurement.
{"formula": "SrRu2P2", "space_group": "I4/mmm", "property": "dilute substitutional solute", "of": {"solute": "Cu"}, "method": {"name": "r²SCAN supercell, relaxed in a fixed cell and corrected for its strain", "program": "dft", "known_error": "In pure non-magnetic metals, plain r²SCAN missed 22 measured heats of solution by 0.13 eV on average and up to 0.5, 32 changes of volume by 0.6 Å³ and up to 3.8, with transition metals' the worst, and 18 bindings with a vacancy by 0.07 eV and up to 0.2, and all three heats at saturation were 0.3 to 0.7 eV too high; no compound was checked."}, "notes": ["One atom of Cu took the place of one of Ru or P or Sr in a supercell of 60 atoms that repeats every 11.3 Å, and the atoms were relaxed in the fixed cell. Each of three unlike sites was calculated."], "caution": "Some of these results are doubtful; see the notes after them.", "values": {"replaces": "Ru", "heat_of_solution_from_its_element_eV": 0.54, "chemical_potential_of_the_replaced_atom_for_that_heat_from_its_element_eV": -1.13, "heat_of_solution_at_saturation_eV": 0.79, "change_of_volume_Å3_per_solute_atom": -3.4}, "structure": {"cell": {"a": 4.032, "c": 11.32}, "sites": [["Sr", "2a", 0, 0, 0], ["Ru", "4d", 0, 0.5, 0.25], ["P", "4e", 0, 0, 0.3497]], "relaxed_in": "r²SCAN", "starting_structure": "a calculated one from the Materials Project"}, "ground_state": {"method": "r²SCAN", "program": "dft", "energy_above_hull_meV_per_atom": 0, "magnetic_order": "none"}, "notes_on_the_results": {"notes": ["Its heat of solution on Ru is 0.54 eV, counted from fcc Cu (space group Fm-3m). That is for the growth of the host that favours the solute most, with a chemical potential, counted from the element at 0 K, of −1.13 eV for Ru, in equilibrium with solid SrP from the Materials Project and solid RuP₂ from the Materials Project. The heat would be 0.99 eV on P and 1.32 eV on Sr, in the growth that favours each. So those differences needn't be site preferences. The Cu prefers the site of Ru to that of Sr by 1.45 eV where the host is grown poorest in Ru, the site of P to that of Ru by 0.67 eV where it is poorest in P, and the site of Ru to that of Sr by 0.11 eV where it is poorest in Sr. At saturation the heat on Ru is 0.79 eV, with chemical potentials, counted from the elements at 0 K, of 0.00 eV for Cu and −0.88 eV for Ru, in equilibrium with elemental Cu, solid RuP₂ from the Materials Project and solid SrCuP from the Materials Project. The higher the heat at saturation, the less dissolves.", "With the Cu on Ru, relaxing moves the nearest atoms: 4 P by 0.08 Å outwards. The Cu stays on the site, and as nearest neighbours has 4 P at 2.39 Å and 4 Ru at 2.79 Å. By the cell's stress and the host's bulk modulus, each atom of Cu would shrink the crystal by 3.4 Å³, or 18% of a mean atom's volume. The Cu has next to no moment.", "On P the Cu would change the volume by −1.4 Å³, ends 0.63 Å off the site, and has 1 P at 2.48 Å and 4 Ru at 2.63 Å. On Sr it would change the volume by −1.7 Å³, ends 1.51 Å off the site, and has 2 P at 2.22 Å.", "No site between the atoms was calculated. Each cell was relaxed again after the Cu had been pushed 0.3 Å off its place, so that no symmetry could hold it. That lowered the cell's energy by 0.82 eV for the lone Cu on Sr, and the results above are for that form. A lower form may still have been missed. Zero-point motion and the entropy of vibrations are left out."]}, "run_times": {"this_property": ["Choice of a supercell: 3 s on 16 vCPUs (AMD EPYC).", "r²SCAN single point, 3 runs (5 atoms, 1,500 k-points): 13 to 15 s each on 4 vCPUs (AMD EPYC), summing to 43 s.", "r²SCAN single point, 8 runs (60 atoms): from 33 s (16 k-points, spin-polarised) to 4.8 min (5×5×5 k-mesh) on 16 vCPUs (AMD EPYC), summing to 13 min.", "r²SCAN relaxation in a fixed cell, 10 runs (60 atoms, 16 k-points): from 21 s (4 steps) to 1.9 min (11 steps) on 16 vCPUs (AMD EPYC), summing to 8.3 min.", "Together these used 5.7 vCPU-hours.", "Its runs, timed or not, include those on the perfect crystal, but not any shared ones behind its elements' energies and its competing phases."]}}